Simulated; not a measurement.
{"formula": "BaAg2GeSe2S2", "space_group": "C2", "property": "band gap", "method": {"name": "HSE06, without phonons or spin–orbit coupling, but for the values that name the coupling", "program": "dft", "known_error": "In our tests on 80 compounds of Cu or Ag, HSE06 missed the measured gap by 0.35 eV on average, and was usually too narrow."}, "notes": ["Coordinates of k are in the reciprocal axes of the conventional cell."], "structure": {"cell": {"a": 10.665, "b": 6.97, "c": 6.965, "beta": 130.15}, "sites": [["Ag", "4c", 0.2494, 0, 0.2636], ["Ba", "2a", 0, 0.5124, 0], ["Ge", "2b", 0, 0.9894, 0.5], ["Se", "4c", 0.1561, 0.1923, 0.8527], ["S", "4c", 0.1586, 0.8083, 0.4717]], "relaxed_in": "r²SCAN+rVV10", "starting_structure": "a calculated one from the Open Quantum Materials Database"}, "values": {"band_gap_eV": 1.24, "gap_type": "indirect", "valence_top_at": "zone-boundary point k = (1, 0, 0)", "conduction_bottom_at": "Γ", "least_direct_gap_eV": 1.69, "least_direct_gap_at": "zone-boundary point k = (1, 0, 0)", "band_gap_with_spin_orbit_eV": 1.24}, "ground_state": {"method": "r²SCAN+rVV10", "program": "dft", "energy_above_hull_meV_per_atom": 7, "band_gap_eV": 0.66, "magnetic_order": "none"}, "notes_on_the_results": {"notes": ["Spin–orbit coupling doesn't change the gap in r²SCAN on this structure, and so is taken not to change HSE06's."]}, "run_times": {"this_property": ["HSE06 single point with band energies (8 atoms, 100 k-points, bands at 2 k-points): 37 s on 16 vCPUs (AMD EPYC).", "r²SCAN single point, 2 runs (8 atoms): 11 s (60 k-points) and 20 s (192 k-points) on 4 vCPUs (AMD EPYC).", "r²SCAN single point with band energies (8 atoms, 5×5×5 k-mesh, bands at 164 k-points): 11 s on 16 vCPUs (AMD EPYC).", "r²SCAN single point with band energies (8 atoms, 5×5×5 k-mesh, bands at 10 k-points): 18 s on 4 vCPUs (AMD EPYC).", "r²SCAN+SOC single point with band energies (8 atoms, 72 k-points, with a search for the band edges over many further k-points): 38 s on 16 vCPUs (AMD EPYC).", "Together these used 26 vCPU-minutes.", "Of these, the runs added for a study of the band edges with spin–orbit coupling (methods run: r²SCAN, r²SCAN+SOC) used 16 vCPU-minutes.", "A calculation may also rest on runs that weren't added for it."]}}